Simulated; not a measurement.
{"formula": "CuNb2Se6", "space_group": "C2/m", "property": "relaxed structure and formation energy", "method": {"name": "r²SCAN+rVV10", "program": "dft", "known_error": "On layered crystals in our tests, it missed measured formation enthalpies by 0.08 eV per atom and volumes by 1.9% on average. Its competing phases and elements may have used any of our builds. Put on one zero, their energies agreed within 0.13 meV per atom in nine of ten, but about one magnetic run in fifty ended in another state."}, "notes": ["A learned potential took the relaxation's first steps, and DFT finished it. No distortion of lower symmetry was looked for, except any that an order of spins or orbitals brings, so the crystal may be unstable against one.", "The hull is built from a list of measured and predicted phases of these elements, in the same method. Most of those were relaxed by a learned potential and then loosely by DFT, which in a few left the potential's cell as it was.", "In our tests the cohesive energies of 22 transition metals missed by 0.4 eV per atom on average, and a compound carries its elements' errors in proportion.", "The states at the Fermi level are averaged over about 0.1 eV.", "A label such as Se1 counts that element's sites, in the structure's order.", "The formation energy is relative to fcc Cu, bcc Nb and trigonal Se.", "Our list of phases has no other structure of this formula, so none was compared."], "values": {"formation_energy_eV_per_atom": -0.701, "energy_above_hull_meV_per_atom": 57, "cohesive_energy_eV_per_atom": 4.47, "band_gap_eV": 0.0, "states_at_fermi_level_per_eV_per_atom": 0.43, "unenhanced_sommerfeld_coefficient_mJ_per_K2_per_mol_of_atoms": 1.01, "density_g_per_cm3": 6.03, "volume_Å3_per_atom": 22.13, "magnetic_order": "none", "dimensions_of_bonding": 2, "is_polar": false, "nearest_neighbours_Å": {"Cu–Se": 2.38, "Nb–Se": 2.6}, "neighbours": {"Cu": "4 Se (2 at 2.38 and 2 at 2.40 Å) [CuSe₄ square]", "Nb": "7 Se at 2.60 to 2.75 Å", "Se1": "1 Cu at 2.38 Å and 2 Nb at 2.62 Å", "Se2": "1 Cu at 2.40 Å and 2 Nb at 2.60 Å", "Se3": "3 Nb (2 at 2.64 and 1 at 2.75 Å)"}, "shortest_distances_of_other_pairs_Å": {"Cu–Nb": 3.28, "Cu–Cu": 3.39, "Nb–Nb": 3.39}, "lowest_mixture_of_other_formulas": [{"formula": "NbSe3", "space_group": "P2_1/m", "share_of_atoms": 0.593, "formation_energy_eV_per_atom": -0.801, "structure_is_from": "the Materials Project"}, {"formula": "Cu3NbSe4", "space_group": "P-43m", "share_of_atoms": 0.296, "formation_energy_eV_per_atom": -0.578, "structure_is_from": "the Materials Project"}, {"formula": "NbSe2", "space_group": "P6_3/mmc", "share_of_atoms": 0.111, "formation_energy_eV_per_atom": -1.009, "structure_is_from": "the Materials Project"}], "energy_above_that_mixture_meV_per_atom": 57}, "structure": {"cell": {"a": 12.651, "b": 3.394, "c": 10.545, "beta": 118.42}, "sites": [["Cu", "2a", 0, 0, 0], ["Nb", "4i", 0.3192, 0, 0.7118], ["Se", "4i", 0.0054, 0, 0.2286], ["Se", "4i", 0.2156, 0, 0.1254], ["Se", "4i", 0.3436, 0, 0.4658]], "relaxed_in": "r²SCAN+rVV10", "before_relaxation": {"source": "a calculated one from the Alexandria database", "space_group": "C2/m", "cell": {"a": 13.86, "b": 3.412, "c": 11.346, "beta": 124.27}, "sites": [["Cu", "2a", 0, 0, 0], ["Nb", "4i", 0.3214, 0, 0.7101], ["Se", "4i", 0.0085, 0, 0.2175], ["Se", "4i", 0.2121, 0, 0.1415], ["Se", "4i", 0.3394, 0, 0.4782]]}}, "notes_on_the_results": {"notes": ["Through its 4 Se, Cu shares edges with 4 Nb. Through its 7 Se, Nb shares faces with 2 Nb, and edges with 2 Cu and 2 Nb.", "The strongest bonds, judged by their lengths, form layers, and the shortest contact between those is Se–Se at 3.58 Å.", "No lower state came from starting with parallel or opposed spins."]}, "run_times": {"relaxation_and_ground_state": ["The learned potential PET-MAD, first guess at the structure, which DFT may not use (9 atoms): 15 s on 4 vCPUs (AMD EPYC).", "r²SCAN+rVV10 single point (9 atoms, 48 k-points, spin-polarised): 17 s on 4 vCPUs (Intel Xeon).", "r²SCAN+rVV10 single point, 10 runs (light settings): from 6 s (9 atoms, 225 k-points) to 39 s (18 atoms, 120 k-points, spin-polarised) on 16 vCPUs (AMD EPYC), summing to 2.4 min.", "r²SCAN+rVV10 relaxation, 3 runs (9 atoms): from 14 s (225 k-points, 2 steps) to 26 s (225 k-points, 9 steps) on 16 vCPUs (AMD EPYC), summing to 59 s.", "r²SCAN+rVV10 single point with band energies (9 atoms, 240 k-points, bands at 314 k-points): 15 s on 16 vCPUs (AMD EPYC).", "Together these used 60 vCPU-minutes."]}}